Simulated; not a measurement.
{"material": "amorphous SiO₂ on Ga₂AsSb", "family": "amorphous insulators on silicon, germanium and other cubic channels", "design": {"channel": "Ga2AsSb", "host": "Si", "guest": null, "share": 0.1, "nitrogen": 0}, "what": "one periodic stack of amorphous SiO₂ and Ga₂AsSb(001), with two interfaces", "formula": "Ga48As20O118Sb20Si53", "method": "A stack is periodic, with two abrupt interfaces on Ga₂AsSb(001), and has no native oxide, interlayer, hydrogen or fixed charge. Both of the channel's faces end in Ga. The insulator has just enough extra anions to take the electrons of the faces' cut bonds. The channel is an unstrained, ordered cell of eight atoms, and not a random alloy. The insulator was melted and quenched between the faces by the learned potential PET-MAD, with every mass set to 25 u, under restraints that keep the channel whole, its back bonds free of anions, the anions apart and the film unpolarised. Then r²SCAN relaxed it for up to about eight steps at one k-point, with the channel's inner planes held, and lined up the two sides by the potentials at their atoms. The insulator's edges are medians over 6 cells of the glass alone, which PET-MAD quenched and r²SCAN relaxed. They are from PBE0 with 1/ε∞ of exact exchange, in one snapshot of PET-MAD's zero-point and 300 K vibrations. The channel's edges are HSE06's at r²SCAN's lattice, with the valence edge raised as spin–orbit coupling raises r²SCAN's. The code is our DFT code, but for the channel's lattice and spin–orbit shift and the glass's ε∞, which are VASP's.", "check_against_measurements": {"summary": "This method failed its check, against internal photoemission from one group on 12 channels and photoemission from seven groups on silicon. Between channels, a change in the insulator's conduction edge over the channel's valence edge was 0.68 eV off (root mean square), where 0.5 was allowed and predicting no change gives 0.70. A change of insulator was 0.69 eV off for electrons, against 0.64, and 0.87 for holes, against 0.92. Without silica, both were about twice as far off as predicting no change. Against internal photoemission, the conduction edges of insulators other than silica lay 0.5 eV too low on silicon, on average, and 0.5 eV too high on germanium. Barriers for holes were 0.7 eV too high on average, and Al₂O₃'s and HfO₂'s on silicon 0.9 to 2.3 eV too high. Nine of the alloy channels weren't compared, SiGe among them. The channel's gap, which the barrier for electrons subtracts, is unchecked, as are the density, the permittivity and the bonds.", "properties": {}}, "caveats": ["The potential feels no long-range field, and it sets where the ions near the interface end up, and so the interface's dipole. Melting eight pairs again in r²SCAN moved their mean barriers by up to 0.7 eV, and the standard errors leave that out.", "A stack has a gap if r²SCAN gives it over 0.3 eV at its one k-point. The others are averaged in, and the mean is unsound if they are the majority.", "By our own rule, a cell is partly crystallised if its cations' strongest Bragg peak is over half a perfect crystal's. Glassy ones have 0.15 to 0.4 of it, and some lie between.", "The hybrid's gaps of these glasses can miss those of real films by about 2 eV either way. Silica's is 9.9 eV against a measured 8.9 (Afanas'ev and Stesmans, 2000)."], "this_stack": {"electron_barrier_ev": 3.738, "hole_barrier_ev": 5.686, "r2scan_gap_at_one_k_point_ev": 1.269}, "mean_of_all_stacks": {"electron_barrier_ev": 3.805, "hole_barrier_ev": 5.62, "percent_with_a_gap": 80.0}, "partly_crystallised": false, "strongest_bragg_peak_of_the_cations": 0.169, "mean_atom_of_the_channel_faces": {"bonds_to_insulator_anions": 1.812, "bonds_to_insulator_cations": 0.0, "bonds_along_the_face": 0.0, "share_with_under_four_bonds": 0.188}, "largest_force_left_ev_angstrom": 0.116, "quench_ps": 13.8, "structure_from_learned_potential": {"lattice_angstrom": [[11.814, 0.0, 0.0], [0.0, 11.814, 0.0], [0.0, 0.0, 33.828]], "sites_fractional": [["Ga", 0.9985, 0.9928, 0.4365], ["Ga", 0.2856, 0.2873, 0.4358], ["Ga", 0.9822, 0.4987, 0.4317], ["Ga", 0.2905, 0.7929, 0.4257], ["Ga", 0.4688, 0.989, 0.4433], ["Ga", 0.7461, 0.2891, 0.4292], ["Ga", 0.5372, 0.4661, 0.4361], ["Ga", 0.7085, 0.7482, 0.4495], ["As", 0.1294, 0.3837, 0.3946], ["Sb", 0.3829, 0.1336, 0.3927], ["As", 0.1286, 0.8817, 0.3927], ["Sb", 0.3917, 0.6175, 0.3968], ["As", 0.6313, 0.3812, 0.3798], ["Sb", 0.8843, 0.1375, 0.3944], ["As", 0.6157, 0.8804, 0.3998], ["Sb", 0.8701, 0.6559, 0.3955], ["Ga", 0.0201, 0.254, 0.3495], ["Ga", 0.2445, 0.0106, 0.3491], ["Ga", 0.0133, 0.7534, 0.3488], ["Ga", 0.2446, 0.5066, 0.3507], ["Ga", 0.5104, 0.2479, 0.3455], ["Ga", 0.7434, 0.001, 0.3535], ["Ga", 0.5133, 0.752, 0.3514], ["Ga", 0.7548, 0.5205, 0.3476], ["As", 0.125, 0.125, 0.3056], ["Sb", 0.375, 0.375, 0.3056], ["As", 0.125, 0.625, 0.3056], ["Sb", 0.375, 0.875, 0.3056], ["As", 0.625, 0.125, 0.3056], ["Sb", 0.875, 0.375, 0.3056], ["As", 0.625, 0.625, 0.3056], ["Sb", 0.875, 0.875, 0.3056], ["Ga", 0.0087, 0.0, 0.2619], ["Ga", 0.2413, 0.25, 0.2619], ["Ga", 0.0087, 0.5, 0.2619], ["Ga", 0.2413, 0.75, 0.2619], ["Ga", 0.5087, 0.0, 0.2619], ["Ga", 0.7413, 0.25, 0.2619], ["Ga", 0.5087, 0.5, 0.2619], ["Ga", 0.7413, 0.75, 0.2619], ["As", 0.125, 0.375, 0.2183], ["Sb", 0.375, 0.125, 0.2183], ["As", 0.125, 0.875, 0.2183], ["Sb", 0.375, 0.625, 0.2183], ["As", 0.625, 0.375, 0.2183], ["Sb", 0.875, 0.125, 0.2183], ["As", 0.625, 0.875, 0.2183], ["Sb", 0.875, 0.625, 0.2183], ["Ga", 0.0087, 0.25, 0.1746], ["Ga", 0.2413, 0.0, 0.1746], ["Ga", 0.0087, 0.75, 0.1746], ["Ga", 0.2413, 0.5, 0.1746], ["Ga", 0.5087, 0.25, 0.1746], ["Ga", 0.7413, 0.0, 0.1746], ["Ga", 0.5087, 0.75, 0.1746], ["Ga", 0.7413, 0.5, 0.1746], ["As", 0.125, 0.125, 0.131], ["Sb", 0.375, 0.375, 0.131], ["As", 0.125, 0.625, 0.131], ["Sb", 0.375, 0.875, 0.131], ["As", 0.625, 0.125, 0.131], ["Sb", 0.875, 0.375, 0.131], ["As", 0.625, 0.625, 0.131], ["Sb", 0.875, 0.875, 0.131], ["Ga", 0.0087, 0.9979, 0.0858], ["Ga", 0.2422, 0.2505, 0.0844], ["Ga", 0.0102, 0.4982, 0.0866], ["Ga", 0.2407, 0.747, 0.0896], ["Ga", 0.5006, 0.0086, 0.086], ["Ga", 0.7494, 0.2424, 0.0875], ["Ga", 0.5049, 0.5034, 0.0882], ["Ga", 0.7392, 0.7511, 0.086], ["As", 0.1269, 0.3813, 0.0387], ["Sb", 0.3685, 0.1261, 0.0378], ["As", 0.1212, 0.8563, 0.0451], ["Sb", 0.3785, 0.6409, 0.0438], ["As", 0.6141, 0.361, 0.0522], ["Sb", 0.8939, 0.131, 0.0381], ["As", 0.6179, 0.8817, 0.0432], ["Sb", 0.8707, 0.6163, 0.0449], ["Ga", 0.0442, 0.2463, 0.9874], ["Ga", 0.2524, 0.9607, 0.003], ["Ga", 0.9996, 0.736, 0.9989], ["Ga", 0.2239, 0.5395, 0.0014], ["Ga", 0.5296, 0.2445, 0.9981], ["Ga", 0.7107, 0.0389, 0.0081], ["Ga", 0.4823, 0.7891, 0.9956], ["Ga", 0.7213, 0.4848, 0.0113], ["O", 0.1096, 0.5818, 0.7006], ["O", 0.3641, 0.8845, 0.4575], ["O", 0.9736, 0.9624, 0.4867], ["Si", 0.6027, 0.7668, 0.6766], ["O", 0.2744, 0.0725, 0.6518], ["O", 0.3812, 0.8997, 0.9713], ["Si", 0.2516, 0.7605, 0.8712], ["O", 0.75, 0.8221, 0.7816], ["O", 0.5707, 0.3348, 0.8935], ["Si", 0.7101, 0.158, 0.6459], ["O", 0.5743, 0.5506, 0.5892], ["O", 0.1524, 0.4698, 0.9188], ["O", 0.3147, 0.0594, 0.921], ["O", 0.8878, 0.8002, 0.8839], ["O", 0.3287, 0.8138, 0.7513], ["O", 0.5864, 0.8475, 0.6375], ["O", 0.4419, 0.9956, 0.7323], ["Si", 0.6363, 0.1141, 0.4899], ["O", 0.4748, 0.7385, 0.5749], ["O", 0.0156, 0.1853, 0.6849], ["Si", 0.6522, 0.1905, 0.7986], ["Si", 0.2941, 0.9437, 0.6367], ["Si", 0.2017, 0.597, 0.5846], ["O", 0.4467, 0.3767, 0.7427], ["O", 0.3042, 0.2479, 0.7037], ["Si", 0.7434, 0.4843, 0.475], ["O", 0.3758, 0.2506, 0.6277], ["O", 0.3183, 0.5541, 0.9594], ["O", 0.6601, 0.0349, 0.7377], ["O", 0.1164, 0.2114, 0.8344], ["O", 0.9111, 0.1528, 0.8629], ["O", 0.7621, 0.6768, 0.6087], ["Si", 0.041, 0.2766, 0.6505], ["O", 0.1308, 0.5361, 0.5494], ["Si", 0.6767, 0.5655, 0.8113], ["Si", 0.8982, 0.6489, 0.6093], ["Si", 0.9954, 0.7286, 0.8674], ["O", 0.9391, 0.4756, 0.9472], ["O", 0.7051, 0.998, 0.4979], ["O", 0.7534, 0.098, 0.8076], ["Si", 0.6477, 0.9507, 0.8958], ["Si", 0.398, 0.8716, 0.7166], ["O", 0.5075, 0.7936, 0.7089], ["O", 0.8024, 0.5686, 0.7922], ["O", 0.9405, 0.6113, 0.6527], ["Si", 0.1731, 0.1972, 0.7909], ["O", 0.2075, 0.6393, 0.7692], ["O", 0.7439, 0.3732, 0.5698], ["Si", 0.3876, 0.9421, 0.9238], ["O", 0.0607, 0.9164, 0.5554], ["O", 0.9799, 0.2378, 0.6098], ["O", 0.4009, 0.9288, 0.6051], ["Si", 0.2818, 0.2073, 0.6583], ["O", 0.9049, 0.7107, 0.7458], ["Si", 0.3156, 0.3351, 0.7409], ["O", 0.0707, 0.2277, 0.7594], ["O", 0.9416, 0.3394, 0.5427], ["O", 0.7395, 0.675, 0.9262], ["O", 0.8064, 0.5119, 0.5156], ["O", 0.2706, 0.6331, 0.8867], ["O", 0.7418, 0.1662, 0.5992], ["O", 0.6424, 0.3915, 0.472], ["O", 0.6544, 0.4399, 0.7145], ["Si", 0.4612, 0.6031, 0.569], ["O", 0.1511, 0.9738, 0.9623], ["O", 0.7056, 0.074, 0.886], ["O", 0.7197, 0.7658, 0.7021], ["O", 0.5336, 0.7442, 0.9476], ["O", 0.671, 0.201, 0.5249], ["O", 0.5442, 0.3689, 0.6544], ["O", 0.5651, 0.531, 0.9236], ["Si", 0.9532, 0.9764, 0.5339], ["O", 0.8426, 0.4175, 0.4479], ["O", 0.9494, 0.1108, 0.5454], ["O", 0.5718, 0.1505, 0.6472], ["O", 0.4611, 0.5454, 0.5241], ["Si", 0.1393, 0.544, 0.7451], ["O", 0.7512, 0.3857, 0.9716], ["Si", 0.0526, 0.5364, 0.6606], ["Si", 0.4931, 0.413, 0.923], ["O", 0.3254, 0.8752, 0.6766], ["O", 0.862, 0.1401, 0.7357], ["O", 0.1352, 0.2311, 0.5512], ["O", 0.5844, 0.5073, 0.7824], ["O", 0.7306, 0.8963, 0.929], ["O", 0.2108, 0.0642, 0.7864], ["O", 0.0246, 0.0102, 0.8209], ["Si", 0.6456, 0.8209, 0.8124], ["O", 0.1631, 0.1946, 0.9581], ["O", 0.2632, 0.5537, 0.4892], ["Si", 0.6791, 0.2529, 0.5682], ["O", 0.144, 0.5568, 0.6254], ["O", 0.0039, 0.6193, 0.8958], ["O", 0.8517, 0.9221, 0.7234], ["Si", 0.5082, 0.2609, 0.6279], ["O", 0.5867, 0.6416, 0.6586], ["Si", 0.7815, 0.1347, 0.8535], ["O", 0.9094, 0.7964, 0.9613], ["Si", 0.8533, 0.4402, 0.5535], ["O", 0.5485, 0.8937, 0.7896], ["O", 0.6608, 0.8799, 0.855], ["O", 0.1885, 0.7308, 0.5751], ["Si", 0.7847, 0.039, 0.7173], ["Si", 0.9991, 0.1452, 0.73], ["O", 0.768, 0.0564, 0.6699], ["Si", 0.2039, 0.2908, 0.5157], ["Si", 0.3646, 0.4676, 0.5032], ["Si", 0.2397, 0.7657, 0.7822], ["O", 0.2847, 0.2705, 0.782], ["O", 0.0116, 0.4051, 0.6632], ["O", 0.6752, 0.5901, 0.4537], ["O", 0.5371, 0.1179, 0.7931], ["Si", 0.7119, 0.8948, 0.5291], ["O", 0.5512, 0.276, 0.5831], ["O", 0.6232, 0.6881, 0.8213], ["O", 0.1168, 0.7929, 0.8709], ["O", 0.0186, 0.5299, 0.7688], ["O", 0.6204, 0.1299, 0.9807], ["O", 0.9798, 0.7563, 0.5987], ["O", 0.1736, 0.273, 0.6418], ["O", 0.4751, 0.3472, 0.9635], ["Si", 0.5182, 0.8568, 0.5951], ["O", 0.7016, 0.2557, 0.8423], ["O", 0.9712, 0.6893, 0.8222], ["O", 0.2943, 0.7666, 0.8257], ["O", 0.0921, 0.6214, 0.972], ["O", 0.1292, 0.8475, 0.7808], ["O", 0.6467, 0.2952, 0.7695], ["O", 0.7304, 0.4831, 0.6422], ["Si", 0.6875, 0.3694, 0.8737], ["Si", 0.5456, 0.0077, 0.7631], ["Si", 0.1018, 0.9797, 0.7819], ["O", 0.1214, 0.3833, 0.4938], ["Si", 0.8191, 0.7884, 0.9262], ["O", 0.405, 0.4032, 0.4616], ["O", 0.6367, 0.6032, 0.993], ["Si", 0.9257, 0.6245, 0.783], ["O", 0.5052, 0.0784, 0.4852], ["O", 0.2232, 0.4364, 0.7394], ["Si", 0.6714, 0.3917, 0.6706], ["O", 0.3127, 0.3669, 0.5308], ["O", 0.9098, 0.537, 0.5809], ["O", 0.1714, 0.8979, 0.621], ["O", 0.7449, 0.2761, 0.6683], ["O", 0.8382, 0.9121, 0.5483], ["O", 0.6856, 0.4847, 0.8495], ["O", 0.0459, 0.0187, 0.7401], ["Si", 0.8558, 0.3663, 0.9428], ["Si", 0.619, 0.6375, 0.9473], ["O", 0.1003, 0.0708, 0.8941], ["O", 0.0406, 0.5768, 0.4745], ["O", 0.8025, 0.3571, 0.898], ["O", 0.5174, 0.9649, 0.9094], ["O", 0.3747, 0.4354, 0.8989], ["Si", 0.8047, 0.8013, 0.7379], ["Si", 0.6627, 0.589, 0.6234], ["Si", 0.2806, 0.5232, 0.9151], ["Si", 0.0975, 0.8259, 0.5887], ["Si", 0.0408, 0.1102, 0.8542], ["Si", 0.1335, 0.5187, 0.5021], ["O", 0.6802, 0.1634, 0.4485], ["O", 0.2424, 0.2097, 0.48], ["O", 0.9329, 0.2576, 0.9505], ["O", 0.7066, 0.7812, 0.502], ["Si", 0.5777, 0.4046, 0.7518], ["O", 0.6107, 0.9047, 0.5628], ["Si", 0.0461, 0.5469, 0.9329], ["O", 0.3265, 0.8486, 0.8963], ["Si", 0.18, 0.0788, 0.9335], ["Si", 0.0007, 0.2279, 0.5626], ["O", 0.3364, 0.5677, 0.5857]]}, "structure_after_r2scan": {"lattice_angstrom": [[11.814, 0.0, 0.0], [0.0, 11.814, 0.0], [0.0, 0.0, 33.828]], "sites_fractional": [["Ga", 0.0012, 0.9848, 0.4366], ["Ga", 0.2765, 0.2815, 0.4355], ["Ga", 0.9721, 0.4911, 0.4333], ["Ga", 0.2882, 0.7889, 0.4271], ["Ga", 0.4628, 0.9866, 0.4446], ["Ga", 0.7525, 0.2785, 0.4254], ["Ga", 0.5256, 0.457, 0.4357], ["Ga", 0.7108, 0.7475, 0.4482], ["As", 0.1236, 0.3817, 0.3955], ["Sb", 0.3812, 0.1318, 0.3935], ["As", 0.1294, 0.8783, 0.3923], ["Sb", 0.3904, 0.6156, 0.3978], ["As", 0.6295, 0.3786, 0.3804], ["Sb", 0.8876, 0.129, 0.3942], ["As", 0.6119, 0.8789, 0.4006], ["Sb", 0.8714, 0.653, 0.3957], ["Ga", 0.0185, 0.2524, 0.3491], ["Ga", 0.2448, 0.0106, 0.3491], ["Ga", 0.012, 0.751, 0.3484], ["Ga", 0.2428, 0.505, 0.3513], ["Ga", 0.5086, 0.2459, 0.3458], ["Ga", 0.7396, 0.9975, 0.3535], ["Ga", 0.5122, 0.7503, 0.3516], ["Ga", 0.7526, 0.5188, 0.348], ["As", 0.125, 0.125, 0.3056], ["Sb", 0.375, 0.375, 0.3056], ["As", 0.125, 0.625, 0.3056], ["Sb", 0.375, 0.875, 0.3056], ["As", 0.625, 0.125, 0.3056], ["Sb", 0.875, 0.375, 0.3056], ["As", 0.625, 0.625, 0.3056], ["Sb", 0.875, 0.875, 0.3056], ["Ga", 0.0087, 0.0, 0.2619], ["Ga", 0.2413, 0.25, 0.2619], ["Ga", 0.0087, 0.5, 0.2619], ["Ga", 0.2413, 0.75, 0.2619], ["Ga", 0.5087, 0.0, 0.2619], ["Ga", 0.7413, 0.25, 0.2619], ["Ga", 0.5087, 0.5, 0.2619], ["Ga", 0.7413, 0.75, 0.2619], ["As", 0.125, 0.375, 0.2183], ["Sb", 0.375, 0.125, 0.2183], ["As", 0.125, 0.875, 0.2183], ["Sb", 0.375, 0.625, 0.2183], ["As", 0.625, 0.375, 0.2183], ["Sb", 0.875, 0.125, 0.2183], ["As", 0.625, 0.875, 0.2183], ["Sb", 0.875, 0.625, 0.2183], ["Ga", 0.0087, 0.25, 0.1746], ["Ga", 0.2413, 0.0, 0.1746], ["Ga", 0.0087, 0.75, 0.1746], ["Ga", 0.2413, 0.5, 0.1746], ["Ga", 0.5087, 0.25, 0.1746], ["Ga", 0.7413, 0.0, 0.1746], ["Ga", 0.5087, 0.75, 0.1746], ["Ga", 0.7413, 0.5, 0.1746], ["As", 0.125, 0.125, 0.131], ["Sb", 0.375, 0.375, 0.131], ["As", 0.125, 0.625, 0.131], ["Sb", 0.375, 0.875, 0.131], ["As", 0.625, 0.125, 0.131], ["Sb", 0.875, 0.375, 0.131], ["As", 0.625, 0.625, 0.131], ["Sb", 0.875, 0.875, 0.131], ["Ga", 0.0099, 0.9964, 0.0858], ["Ga", 0.2419, 0.2496, 0.084], ["Ga", 0.0116, 0.4972, 0.0864], ["Ga", 0.2423, 0.7452, 0.0895], ["Ga", 0.5005, 0.0078, 0.086], ["Ga", 0.7511, 0.2412, 0.0879], ["Ga", 0.5055, 0.5029, 0.0884], ["Ga", 0.7404, 0.749, 0.0861], ["As", 0.1259, 0.3781, 0.0373], ["Sb", 0.367, 0.1227, 0.0371], ["As", 0.1189, 0.8518, 0.0448], ["Sb", 0.3797, 0.6384, 0.0432], ["As", 0.6134, 0.3577, 0.0529], ["Sb", 0.8942, 0.1283, 0.0379], ["As", 0.6175, 0.8783, 0.0432], ["Sb", 0.8695, 0.6126, 0.0447], ["Ga", 0.0399, 0.2388, 0.9869], ["Ga", 0.2502, 0.9557, 0.0028], ["Ga", 0.9973, 0.7315, 0.9986], ["Ga", 0.225, 0.5364, 0.0011], ["Ga", 0.5276, 0.2426, 0.9992], ["Ga", 0.7099, 0.0369, 0.0099], ["Ga", 0.4812, 0.7863, 0.9956], ["Ga", 0.7228, 0.4783, 0.0114], ["O", 0.0999, 0.5772, 0.7005], ["O", 0.3604, 0.8808, 0.4591], ["O", 0.9708, 0.9532, 0.4865], ["Si", 0.6008, 0.7638, 0.6742], ["O", 0.2679, 0.0646, 0.6502], ["O", 0.3795, 0.8953, 0.9707], ["Si", 0.248, 0.7534, 0.8696], ["O", 0.741, 0.8094, 0.7802], ["O", 0.568, 0.3271, 0.8951], ["Si", 0.7021, 0.1481, 0.6449], ["O", 0.5656, 0.5427, 0.5889], ["O", 0.1515, 0.4634, 0.9193], ["O", 0.3106, 0.0517, 0.9197], ["O", 0.885, 0.7913, 0.8834], ["O", 0.3293, 0.7961, 0.7492], ["O", 0.5852, 0.8425, 0.6347], ["O", 0.431, 0.989, 0.734], ["Si", 0.632, 0.1139, 0.4886], ["O", 0.4736, 0.7328, 0.573], ["O", 0.0037, 0.1817, 0.6842], ["Si", 0.6449, 0.1819, 0.7992], ["Si", 0.289, 0.9353, 0.6357], ["Si", 0.1949, 0.5907, 0.5841], ["O", 0.4393, 0.3686, 0.7414], ["O", 0.2957, 0.2396, 0.7027], ["Si", 0.7315, 0.4822, 0.475], ["O", 0.3686, 0.2446, 0.627], ["O", 0.3152, 0.5573, 0.9582], ["O", 0.6509, 0.0276, 0.7381], ["O", 0.1114, 0.2033, 0.8336], ["O", 0.9069, 0.1438, 0.8619], ["O", 0.7545, 0.6697, 0.6079], ["Si", 0.0327, 0.271, 0.6494], ["O", 0.1254, 0.5215, 0.5507], ["Si", 0.6692, 0.556, 0.8103], ["Si", 0.8905, 0.6421, 0.6085], ["Si", 0.9921, 0.7196, 0.8667], ["O", 0.9381, 0.4686, 0.9471], ["O", 0.7063, 0.0001, 0.4958], ["O", 0.7478, 0.0904, 0.807], ["Si", 0.6437, 0.9405, 0.8949], ["Si", 0.3942, 0.8653, 0.7159], ["O", 0.5096, 0.7979, 0.707], ["O", 0.7959, 0.5604, 0.792], ["O", 0.9319, 0.605, 0.6522], ["Si", 0.1659, 0.1914, 0.7897], ["O", 0.1974, 0.6315, 0.7696], ["O", 0.7402, 0.3639, 0.5723], ["Si", 0.3833, 0.9345, 0.923], ["O", 0.0524, 0.9141, 0.5566], ["O", 0.9713, 0.2331, 0.6088], ["O", 0.3959, 0.9206, 0.6045], ["Si", 0.2744, 0.1993, 0.657], ["O", 0.8991, 0.7028, 0.7454], ["Si", 0.3078, 0.3284, 0.7394], ["O", 0.0619, 0.2217, 0.7588], ["O", 0.9341, 0.334, 0.5415], ["O", 0.7397, 0.6665, 0.9271], ["O", 0.7936, 0.5052, 0.5165], ["O", 0.2669, 0.6251, 0.8843], ["O", 0.7333, 0.1537, 0.5983], ["O", 0.6205, 0.4032, 0.4757], ["O", 0.6488, 0.4258, 0.7137], ["Si", 0.4542, 0.5974, 0.5681], ["O", 0.1495, 0.9654, 0.9618], ["O", 0.7024, 0.0634, 0.8853], ["O", 0.7184, 0.759, 0.6995], ["O", 0.5345, 0.7389, 0.9482], ["O", 0.6729, 0.1993, 0.5235], ["O", 0.5385, 0.3608, 0.6525], ["O", 0.5643, 0.5257, 0.9237], ["Si", 0.9466, 0.9715, 0.5333], ["O", 0.8307, 0.4093, 0.4493], ["O", 0.9416, 0.1062, 0.5443], ["O", 0.5636, 0.1427, 0.6467], ["O", 0.4495, 0.5393, 0.5237], ["Si", 0.1314, 0.5369, 0.7444], ["O", 0.7506, 0.3786, 0.9716], ["Si", 0.0453, 0.5322, 0.66], ["Si", 0.4911, 0.4086, 0.9238], ["O", 0.3204, 0.8702, 0.6764], ["O", 0.8529, 0.1336, 0.7356], ["O", 0.128, 0.2244, 0.5511], ["O", 0.5784, 0.5006, 0.7803], ["O", 0.7264, 0.8868, 0.928], ["O", 0.2047, 0.0595, 0.7843], ["O", 0.0224, 0.001, 0.82], ["Si", 0.6385, 0.8103, 0.8118], ["O", 0.1595, 0.1862, 0.9579], ["O", 0.2521, 0.5465, 0.4898], ["Si", 0.6744, 0.2446, 0.5675], ["O", 0.1388, 0.5559, 0.6258], ["O", 0.0033, 0.6119, 0.8956], ["O", 0.8437, 0.9162, 0.7246], ["Si", 0.5013, 0.2523, 0.6264], ["O", 0.579, 0.6378, 0.6575], ["Si", 0.7772, 0.1249, 0.8529], ["O", 0.9072, 0.793, 0.9609], ["Si", 0.8448, 0.4334, 0.5532], ["O", 0.541, 0.8839, 0.7896], ["O", 0.6569, 0.8702, 0.854], ["O", 0.1776, 0.7227, 0.5722], ["Si", 0.7755, 0.0318, 0.7176], ["Si", 0.9899, 0.1399, 0.7291], ["O", 0.758, 0.0476, 0.6702], ["Si", 0.1974, 0.2815, 0.5152], ["Si", 0.3545, 0.46, 0.5025], ["Si", 0.2365, 0.7576, 0.7805], ["O", 0.2762, 0.2664, 0.7809], ["O", 0.0072, 0.4, 0.6625], ["O", 0.682, 0.5925, 0.4518], ["O", 0.5306, 0.1077, 0.7948], ["Si", 0.7061, 0.8959, 0.5271], ["O", 0.545, 0.2644, 0.5816], ["O", 0.6158, 0.6779, 0.8214], ["O", 0.1131, 0.7852, 0.8693], ["O", 0.011, 0.52, 0.7683], ["O", 0.62, 0.1282, 0.9827], ["O", 0.9728, 0.7494, 0.5985], ["O", 0.1653, 0.2636, 0.6411], ["O", 0.4717, 0.347, 0.965], ["Si", 0.5144, 0.8524, 0.5927], ["O", 0.6954, 0.2456, 0.843], ["O", 0.9662, 0.6793, 0.8217], ["O", 0.2906, 0.762, 0.8242], ["O", 0.0893, 0.6163, 0.9719], ["O", 0.1289, 0.8428, 0.7777], ["O", 0.6359, 0.2864, 0.7704], ["O", 0.7229, 0.4788, 0.6425], ["Si", 0.6828, 0.3612, 0.8738], ["Si", 0.5371, 0.9995, 0.7639], ["Si", 0.097, 0.9737, 0.7801], ["O", 0.1144, 0.3737, 0.4935], ["Si", 0.8172, 0.7812, 0.9259], ["O", 0.3907, 0.3956, 0.4607], ["O", 0.6357, 0.596, 0.9936], ["Si", 0.9192, 0.6157, 0.7824], ["O", 0.5022, 0.0724, 0.4873], ["O", 0.2167, 0.4308, 0.7378], ["Si", 0.6651, 0.3827, 0.6691], ["O", 0.3052, 0.3588, 0.5305], ["O", 0.9031, 0.529, 0.5809], ["O", 0.1677, 0.885, 0.6207], ["O", 0.7386, 0.2673, 0.6663], ["O", 0.8309, 0.9091, 0.5478], ["O", 0.676, 0.4728, 0.8478], ["O", 0.0382, 0.0137, 0.7389], ["Si", 0.854, 0.3602, 0.9422], ["Si", 0.6185, 0.6312, 0.9481], ["O", 0.0956, 0.0631, 0.8937], ["O", 0.0263, 0.5664, 0.4775], ["O", 0.7993, 0.3531, 0.8974], ["O", 0.5134, 0.9563, 0.9083], ["O", 0.3731, 0.4303, 0.8995], ["Si", 0.7986, 0.7928, 0.7368], ["Si", 0.6548, 0.5825, 0.6226], ["Si", 0.2785, 0.5192, 0.9146], ["Si", 0.0901, 0.8186, 0.5878], ["Si", 0.0371, 0.1013, 0.8534], ["Si", 0.1238, 0.5086, 0.503], ["O", 0.6637, 0.1707, 0.4472], ["O", 0.2343, 0.1998, 0.4795], ["O", 0.9309, 0.2508, 0.949], ["O", 0.6992, 0.7822, 0.5007], ["Si", 0.5704, 0.3953, 0.7508], ["O", 0.6032, 0.9059, 0.5604], ["Si", 0.0447, 0.5407, 0.9331], ["O", 0.3216, 0.8399, 0.8959], ["Si", 0.1763, 0.071, 0.9329], ["Si", 0.9931, 0.2228, 0.5615], ["O", 0.3303, 0.5664, 0.5866]]}, "definitions": "The barrier for holes is the channel's valence edge less the insulator's, and that for electrons is the insulator's conduction edge less the channel's. By our own rule, the glass's valence edge passes over one filled level for every 20 anions, which in oxides usually puts it 0.2 to 0.7 eV under the highest, and with nitrogen can put it further. Its conduction edge passes over up to as many empty levels that are spread over fewer than ten atoms.", "run_times": ["r²SCAN and HSE06 on the channel's crystal in our DFT code (8 atoms): 91 s on 16 vCPUs (AMD EPYC).", "melt, quench and vibrations of the glass with PET-MAD, 6 runs (117 atoms): 2,438 to 2,602 s each on 4 vCPUs (AMD EPYC).", "r²SCAN relaxation of the glass in our DFT code, 6 runs (117 atoms): 114 to 294 s each on 16 vCPUs (AMD EPYC, Intel Xeon).", "levels of the glass in our DFT code, once with HSE06 and twice with dielectric-dependent PBE0, 6 runs (117 atoms): 205 to 374 s each on 16 vCPUs (AMD EPYC, Intel Xeon).", "melt and quench of the insulator on the channel with PET-MAD, 10 runs (259 atoms): 709 to 1,507 s each on 16 vCPUs (AMD EPYC, Intel Xeon).", "r²SCAN relaxation of the stack in our DFT code, 10 runs (259 atoms): 212 to 640 s each on 16 vCPUs (AMD EPYC, Intel Xeon)."]}